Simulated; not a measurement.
{"formula": "CdC4N2H4Cl2", "space_group": "C2/m", "property": "point defect", "of": {"defect": "Se on Cl's site"}, "method": {"name": "HSE06 supercell at one k-point, with the atoms held where r²SCAN+rVV10 left them after a search in PBEsol, and corrected for its size", "program": "VASP 6.6.1, with our DFT code for the band gap and the permittivities, and pydefect 0.10.1 for the correction"}, "notes": ["Charges from +3 to −1 were calculated, in a supercell of 78 atoms whose images lie 9.9 Å apart. There, at one mean-value k-point, away from Γ, VASP relaxed 22 defect structures with PBEsol, and then, with r²SCAN+rVV10, the best at each charge that the defect held. A relaxation stops, often at its first step in the second functional, once it is predicted to gain under 4 meV more in the first or 8 meV in the second, and that gain is counted. One that runs out of steps may have up to 50 meV left. The size correction (after Kumagai and Oba) uses a static permittivity of 4.3 to 5.3 by axis.", "Only the nearest neighbours are listed, so longer bonds may be left out.", "The remaining notes are on the crystal's structure and ground state.", "The gap in r²SCAN+rVV10 is typically 20 to 30% too narrow, by our tests."], "caution": "Some of these results are doubtful; see the notes after them.", "values": {"host_band_gap_eV": 3.85, "stable_charges": [1, 0, -1], "transition_levels": [{"charges": "+1/0", "above_valence_band_eV": 1.59, "below_conduction_band_eV": 2.26}, {"charges": "0/-1", "above_valence_band_eV": 2.53, "below_conduction_band_eV": 1.31}]}, "structure": {"cell": {"a": 11.722, "b": 7.524, "c": 3.725, "beta": 94.37}, "sites": [["Cd", "2a", 0, 0, 0], ["C", "8j", 0.0912, 0.4078, 0.9104], ["N", "4g", 0, 0.3164, 0], ["H", "8j", 0.1647, 0.3332, 0.8348], ["Cl", "4i", 0.1578, 0, 0.537]], "relaxed_in": "r²SCAN+rVV10", "starting_structure": "a measured one from the Crystallography Open Database"}, "ground_state": {"method": "r²SCAN+rVV10", "program": "our DFT code", "energy_above_hull_meV_per_atom": 196, "magnetic_order": "none"}, "notes_on_the_results": {"notes": ["VASP then ran HSE06 on four of the defect's structures and on the perfect cell, with the atoms held. Those are the states that were stable in r²SCAN or might become so, and the hybrid hasn't tested any other charge. The valence-band top is the perfect cell's highest level, moved by r²SCAN's step from its k-point to the true top, and the gap of 3.8 eV is HSE06's by our DFT code.", "As the Fermi level rises through the gap, the defect's charge goes from +1 to 0, then −1. (+1/0) lies 1.59 eV above the valence-band top and 2.26 eV below the conduction-band bottom. (0/−1) lies 2.53 eV above the valence-band top and 1.31 eV below the conduction-band bottom.", "Counting from the valence-band top, the study from r²SCAN+rVV10's energies, in the same gap, has (+1/0) at 1.46 eV; (0/−1) at 2.45 eV.", "At a charge of −1, it has 2 Cd at 2.58 Å and 4 H at 2.75 to 2.79 Å, where Cl had 2 Cd at 2.62 Å and 4 H at 2.74 to 2.87 Å. At a charge of 0, with one unpaired electron and 93% of the atoms' spin on one Se, it has 2 Cd at 2.73 Å and 6 H at 2.79 to 3.28 Å, where Cl had 2 Cd at 2.62 Å and 6 H at 2.74 to 3.26 Å. At a charge of +1, it has 1 N at 1.92 Å, 1 Cd at 2.69 Å and 2 H at 2.80 to 2.84 Å, where Cl had 2 Cd at 2.62 Å and 4 H at 2.74 to 2.87 Å (of which 1 Cd is now 2.90 Å away and 2 H are now 3.51 to 3.61 Å away), and lies 1.0 Å off the site, and one H atom has moved 1.2 Å towards the defect's site.", "HSE06 often makes so wide a gap too narrow, by a few tenths of an eV or, in the widest, by over 2 eV, so levels may lie further from one edge or both than is given, and one just inside the true gap may be missed."], "on_the_method": {"known_error": "Only two deep acceptors' levels were checked, which were 0.06 and 0.13 eV deeper than measured."}}, "run_times": {"this_property": ["Our DFT code, r²SCAN single point, 2 runs (13 atoms): 7 s (54 k-points) and 14 s (240 k-points) on 4 vCPUs (AMD EPYC).", "Our DFT code, r²SCAN single point with band energies (13 atoms, 54 k-points, bands at 118 k-points): 6 s on 16 vCPUs (AMD EPYC).", "Our DFT code, r²SCAN single point with band energies, 2 runs (13 atoms, 54 k-points): 6 s (bands at 35 k-points) and 6 s (bands at 15 k-points) on 4 vCPUs (AMD EPYC).", "Our DFT code, HSE06 single point with band energies (13 atoms, 54 k-points, bands at 4 k-points): 40 s on 16 vCPUs (Intel Xeon).", "Our DFT code, r²SCAN single point with band energies (13 atoms, 135 k-points, bands at 4 k-points): 11 s on 4 vCPUs (AMD EPYC).", "Our DFT code, r²SCAN DFPT Γ-point phonons, permittivity and Born charges with their ground state (13 atoms, 54 k-points, further k-points of its own for the field's response): 19 s on 16 vCPUs (AMD EPYC).", "pydefect, finite-size charge corrections, 26 runs: 2 to 3 s each on 4 vCPUs, summing to 70 s.", "Its runs, timed or not, include those on the perfect crystal, and the semilocal search for the defect's structures."]}}